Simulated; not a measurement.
{"formula": "NiRhCuSn", "space_group": "F-43m", "property": "plasma frequency and Fermi velocity", "method": {"name": "r²SCAN", "program": "The DFT code and BoltzTraP2 26.3.1", "known_error": "In our tests on 28 metals, its plasma frequencies missed the measured ones by 13% in the median and were mostly too high, most of all in the magnets Fe and FeSn, at 1.7 and 2.6 times the measured."}, "notes": ["BoltzTraP2 interpolated the bands from 120 irreducible k-points. The sums over the Fermi surface are at 300 K, without spin–orbit coupling. The plasma frequency is Drude's, unscreened. All electrons are taken to have one mean free path λ, which isn't calculated. Correlations that make electrons heavier are left out.", "These are the figures of the magnetic order that is given, and can change much with that order."], "caution": "The crystal's structure or ground state is in some doubt; see the notes after the results.", "structure": {"cell": {"a": 6.056}, "sites": [["Ni", "4a", 0, 0, 0], ["Rh", "4b", 0.5, 0.5, 0.5], ["Cu", "4c", 0.25, 0.25, 0.25], ["Sn", "4d", 0.75, 0.75, 0.75]], "relaxed_in": "r²SCAN", "starting_structure": "a calculated one from the Alexandria database"}, "values": {"plasma_frequency_eV": 5.69, "rms_fermi_velocity_1e5_m_per_s": 5.33, "resistivity_times_mean_free_path_1e-16_ohm_m2": 9.49, "spin_polarisation_of_current_percent": 18}, "ground_state": {"method": "r²SCAN", "program": "dft", "energy_above_hull_meV_per_atom": 52, "magnetic_order": "ferromagnetic", "kind_of_order_is_decided_in_this_method": false}, "notes_on_the_results": {"notes": ["The mean plasma frequency is 4.36 eV for the majority spin and 3.65 eV for the minority spin, which add in squares. In these sums the two spins have 0.29 and 0.31 states per eV and atom, with root-mean-square velocities of 5.87 and 4.76 × 10⁵ m/s. With one relaxation time, the current's spin polarisation is 18%, in favour of the majority spin.", "The remaining notes are on the crystal's structure and ground state.", "The magnetic order is undecided, since the lowest states are too close to rank with confidence. DFT often gives a metal weak moments that the real one lacks, so this one's may not be real."]}, "run_times": {"this_property": ["r²SCAN single point with band energies, 3 runs (4 atoms, 16×16×16 k-mesh, spin-polarised): from 28 s (bands at 56 k-points) to 50 s (bands at 320 k-points) on 4 vCPUs (AMD EPYC), summing to 1.8 min.", "BoltzTraP2, band interpolation and Boltzmann transport, 2 runs (4 atoms, 8 bands): 14 s (56 irreducible k-points) and 14 s (120 irreducible k-points) on 4 vCPUs (AMD EPYC).", "Together these used 8.9 vCPU-minutes."]}}